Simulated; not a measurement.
{"formula": "CaCuZn", "space_group": "Imm2", "property": "Bader charges", "method": {"name": "r²SCAN, with Bader's analysis of the density", "program": "our DFT code", "known_error": "In our tests on over 100 crystals, our DFT code's and VASP's mean charges of an element differed by 0.01 e in the median, and by about 0.3 e at most, in perchlorates, where our DFT code's match a calculation with all the electrons."}, "notes": ["A Bader charge is not an oxidation state: in a salt it's usually smaller, and in an alloy it also counts how the atoms share the space.", "Our own script averages the atoms' charges, and gives any maximum of the density on a bond between two like atoms of a non-metal or metalloid to those atoms.", "Electrons between the atoms, as in an electride, count as an atom's unless the density has a maximum there."], "structure": {"cell": {"a": 4.41, "b": 7.261, "c": 7.275}, "sites": [["Ca", "2a", 0, 0, 0], ["Ca", "2b", 0, 0.5, 0.1055], ["Cu", "4d", 0, 0.1795, 0.3882], ["Zn", "4d", 0, 0.312, 0.7151]], "relaxed_in": "r²SCAN", "starting_structure": "a calculated one from the Open Quantum Materials Database"}, "values": {"mean_charges_e": {"Ca": 1.35, "Cu": -0.78, "Zn": -0.57}, "mean_basin_volumes_Å3": {"Ca": 14.3, "Cu": 21.8, "Zn": 22.1}}, "ground_state": {"method": "r²SCAN", "program": "our DFT code", "energy_above_hull_meV_per_atom": 18, "magnetic_order": "none"}, "run_times": {"this_property": ["Our DFT code, r²SCAN single point with Bader charges (6 atoms, 768 k-points): 34 s on 4 vCPUs (Intel Xeon)."]}}